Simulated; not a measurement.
{"formula": "CaGaSn", "space_group": "P6_3/mmc", "property": "plasma frequency and Fermi velocity", "method": {"name": "r²SCAN", "program": "The DFT code and BoltzTraP2 26.3.1", "known_error": "In our tests on 28 metals, its plasma frequencies missed the measured ones by 13% in the median and were mostly too high, most of all in the magnets Fe and FeSn, at 1.7 and 2.6 times the measured."}, "notes": ["BoltzTraP2 interpolated the bands from 192 irreducible k-points. The sums over the Fermi surface are at 300 K, without spin–orbit coupling. The plasma frequency is Drude's, unscreened. All electrons are taken to have one mean free path λ, which isn't calculated. Correlations that make electrons heavier are left out."], "structure": {"cell": {"a": 4.468, "c": 17.753}, "sites": [["Ca", "2a", 0, 0, 0], ["Ca", "2b", 0, 0, 0.25], ["Ga", "4f", "1/3", "2/3", 0.1665], ["Sn", "4f", "1/3", "2/3", 0.6146]], "relaxed_in": "r²SCAN", "starting_structure": "a calculated one from the Materials Project"}, "values": {"plasma_frequency_eV": 1.66, "rms_fermi_velocity_1e5_m_per_s": 5.27, "resistivity_times_mean_free_path_1e-16_ohm_m2": 98.4, "lowest_plasma_frequency_eV": 1.56, "highest_plasma_frequency_eV": 1.84, "resistivity_times_mean_free_path_along_best_axis_1e-16_ohm_m2": 84.5, "resistivity_times_mean_free_path_along_worst_axis_1e-16_ohm_m2": 107}, "ground_state": {"method": "r²SCAN", "program": "dft", "energy_above_hull_meV_per_atom": 0, "magnetic_order": "none"}, "notes_on_the_results": {"notes": ["The plasma frequency is 1.56 eV in the ab plane and 1.84 along c, with a root mean square of 1.66.", "The resistivity times λ is 107 × 10⁻¹⁶ Ω m² in the ab plane and 84.5 along c, with a harmonic mean of 98.4."]}, "run_times": {"this_property": ["r²SCAN single point with band energies (12 atoms, 243 k-points, bands at 32 k-points): 19 s on 4 vCPUs (AMD EPYC).", "r²SCAN single point with band energies, 4 runs (12 atoms, 243 k-points): from 12 s (bands at 81 k-points) to 52 s (bands at 320 k-points) on 16 vCPUs, summing to 2.3 min.", "BoltzTraP2, band interpolation and Boltzmann transport, 3 runs (12 atoms): from 2 s (6 bands, 32 irreducible k-points) to 4 s (10 bands, 192 irreducible k-points) on 4 vCPUs (AMD EPYC), summing to 9 s.", "Together these used 39 vCPU-minutes."]}}